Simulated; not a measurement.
{"material": "amorphous Sn₅₃Ga₃₈Zn₉ oxide", "family": "amorphous oxide semiconductors", "design": {"base": "Sn", "second": "Ga", "second_percent": 38, "third": "Zn", "third_percent": 9, "fourth": null, "fourth_percent": 0}, "nominal_atomic_percent": {"Ga": 13.97, "O": 63.24, "Sn": 19.49, "Zn": 3.31}, "method": "One cell of this glass, which learned potentials quenched from the melt and DFT then relaxed. One cell's values scatter about the glass's. Springs kept the hot anions from pairing. So fast a quench leaves more disorder than a real glass has, and the composition may really crystallise or unmix. VASP then calculated the cells in r²SCAN+rVV10 at one k-point, without spin. A cell counts as relaxed if no force is over 0.15 eV/Å. A learned potential proposes how the ions follow a strain or a field, and directions in which it slides are pinned. That can leave one cell's modulus a fifth too high. The moduli are Voigt's averages, an upper bound. Neighbours are counted within 1.32 times the cation's usual distance to its three nearest anions, and their means are over the cations. The mean bond length averages each kind of bond's median. The formation energy is from the elements' crystals and molecules, whose runs had their own cutoff and k-meshes, with no correction. The electrons' responses are plain r²SCAN's. The spectrum is of independent electrons on a finer mesh, with the empty bands raised by HSE06's shift. Tauc's line is fitted where α is 30,000 to 200,000 per cm, and no gap is given where it ends well below the cells' lowest transitions. The index is at 633 nm, from ε∞ in a finite field, with that spectrum's dispersion.", "check_against_measurements": {"summary": "Against measurements on dense films and bulk glasses of oxides and oxynitrides, this method's mean error, and its root-mean-square error in a change, were: density 1% low and 5% (45 cases); Young's modulus 18% low and 21% (29 cases); index 1% high and 3% (34 cases); dielectric constant κ 3% low and 37% (76 cases); Tauc gap 13% low and 23% (31 cases, and 1 with no value). Over amorphous materials of all sorts, they were 1% high and 2% for 50 bond lengths, and 1% high and 13% for 53 coordination numbers. No formation energy or thermal conductivity was compared.", "properties": {"density": {"bar": "met", "least_change_taken_as_resolved": "12%"}, "Young's modulus": {"bar": "missed, with an error in a change of 21% (23% among films), against a bar of 11% and 64% for predicting no change", "least_change_taken_as_resolved": "26%"}, "refractive index": {"bar": "missed, with an error in a change of 4.1% among films, against a bar of 3.5% and 19% for predicting no change", "least_change_taken_as_resolved": "7%"}, "dielectric constant κ": {"bar": "missed, with an error in a change of 37% (45% among films), against a bar of 15% and 90% for predicting no change", "least_change_taken_as_resolved": "57%"}, "mean bond length": {"bar": "missed, with an error in a change of 2.7% among films, against a bar of 2% and 22% for predicting no change", "least_change_taken_as_resolved": "4%"}, "mean coordination number": {"bar": "missed, with an error in a change of 13% (15% among films), against a bar of 10% and 69% for predicting no change", "least_change_taken_as_resolved": "17%"}}}, "atoms_in_the_cell": {"Ga": 14, "O": 62, "Sn": 19, "Zn": 3}, "density_g_per_cm3": 6.346, "youngs_modulus_gpa": 155.973, "mean_coordination": 5.583, "mean_bond_length_angstrom": 2.03, "formation_energy_ev_per_atom": -1.845, "bulk_modulus_gpa": 135.372, "shear_modulus_gpa": 59.624, "failures": [], "structure_from_the_learned_potential": {"cubic_cell_side_angstrom": 10.516, "positions_angstrom": {"Ga": [[0.785, 3.097, 9.22], [5.216, 2.636, 5.906], [10.438, 6.325, 10.491], [9.91, 2.326, 4.86], [4.54, 5.619, 1.397], [3.229, 3.805, 3.832], [3.02, 5.985, 5.797], [3.744, 8.762, 3.193], [2.194, 2.995, 6.711], [5.789, 5.229, 7.779], [9.294, 0.485, 9.688], [7.915, 7.935, 3.276], [4.393, 2.96, 10.078], [8.761, 4.746, 2.879]], "O": [[4.557, 1.866, 1.226], [10.134, 3.304, 2.915], [8.397, 3.906, 1.194], [8.646, 6.426, 10.13], [4.33, 7.313, 2.1], [10.467, 5.918, 1.925], [0.086, 8.206, 0.378], [7.862, 1.32, 8.89], [4.84, 1.581, 8.897], [6.276, 7.0, 7.545], [4.191, 9.316, 4.931], [3.327, 4.151, 5.635], [7.282, 7.247, 5.07], [6.003, 9.955, 10.238], [10.48, 9.97, 8.841], [9.15, 6.236, 7.344], [3.615, 1.684, 6.461], [7.292, 9.669, 3.622], [0.829, 3.332, 5.495], [5.672, 3.99, 0.7], [2.08, 9.443, 7.65], [9.35, 1.169, 6.398], [1.461, 1.596, 7.86], [2.669, 10.335, 10.214], [7.272, 1.637, 2.129], [10.12, 2.023, 10.303], [1.125, 6.775, 9.033], [1.274, 0.24, 5.15], [7.14, 4.206, 8.613], [6.809, 9.436, 6.471], [2.324, 2.831, 2.541], [9.914, 3.62, 7.995], [7.982, 9.035, 8.721], [0.489, 4.509, 10.443], [0.659, 0.635, 1.71], [4.582, 6.696, 4.953], [8.717, 3.583, 5.687], [5.905, 4.402, 6.109], [6.576, 1.687, 6.681], [9.618, 5.596, 4.388], [5.725, 6.368, 0.029], [7.15, 3.847, 3.692], [1.885, 4.289, 8.03], [2.098, 5.297, 3.346], [2.485, 2.544, 10.254], [4.667, 9.645, 7.833], [1.874, 8.272, 3.413], [3.673, 6.685, 7.359], [3.391, 7.741, 9.931], [4.749, 4.687, 3.043], [9.524, 0.881, 3.715], [4.866, 9.704, 1.946], [2.959, 5.15, 0.574], [7.431, 6.166, 2.748], [7.225, 8.322, 1.387], [4.438, 4.489, 8.834], [9.807, 8.353, 3.363], [9.56, 9.036, 6.076], [4.654, 2.306, 4.129], [2.747, 0.032, 3.0], [8.701, 0.019, 0.86], [1.225, 6.351, 5.699]], "Sn": [[0.64, 9.971, 3.358], [0.357, 10.346, 6.896], [9.382, 1.829, 1.722], [8.155, 7.867, 7.002], [6.448, 10.511, 8.298], [7.334, 5.02, 10.47], [0.602, 6.755, 3.721], [2.641, 1.151, 1.302], [3.228, 0.531, 8.323], [5.048, 8.215, 6.379], [10.202, 4.957, 6.318], [5.095, 8.281, 0.424], [2.894, 5.816, 9.074], [5.812, 2.912, 2.488], [6.804, 10.268, 1.732], [1.527, 8.726, 9.579], [6.282, 5.58, 4.419], [8.187, 2.735, 7.448], [1.312, 4.363, 1.714]], "Zn": [[8.187, 10.357, 5.188], [8.571, 8.374, 10.481], [3.285, 0.536, 4.851]]}}, "structure_relaxed_by_dft": {"cubic_cell_side_angstrom": 10.496, "positions_angstrom": {"Ga": [[0.752, 3.032, 9.21], [5.155, 2.711, 5.916], [10.407, 6.292, 10.476], [9.876, 2.335, 4.85], [4.54, 5.581, 1.39], [3.196, 3.788, 3.834], [3.057, 5.964, 5.855], [3.724, 8.738, 3.145], [2.176, 2.955, 6.702], [5.622, 5.356, 7.774], [9.196, 0.384, 9.614], [7.866, 7.964, 3.265], [4.388, 2.9, 10.077], [8.758, 4.758, 2.857]], "O": [[4.555, 1.839, 1.234], [10.111, 3.285, 2.893], [8.39, 3.908, 1.162], [8.614, 6.436, 10.11], [4.345, 7.282, 2.09], [10.406, 5.893, 1.953], [0.131, 8.169, 0.411], [7.805, 1.389, 8.899], [4.823, 1.519, 8.877], [6.329, 7.107, 7.553], [4.293, 9.359, 4.822], [3.353, 4.104, 5.649], [7.116, 7.342, 5.064], [5.977, 9.914, 10.172], [0.032, 9.954, 8.83], [9.159, 6.254, 7.348], [3.601, 1.656, 6.455], [7.236, 9.706, 3.605], [0.835, 3.33, 5.47], [5.667, 3.988, 0.739], [2.093, 9.363, 7.596], [9.337, 1.181, 6.401], [1.45, 1.556, 7.841], [2.693, 10.277, 10.166], [7.253, 1.646, 2.08], [10.059, 1.954, 10.248], [1.11, 6.724, 9.0], [1.293, 0.261, 5.126], [7.065, 4.279, 8.548], [6.962, 9.536, 6.499], [2.315, 2.797, 2.533], [9.86, 3.627, 8.001], [8.073, 9.147, 8.804], [0.482, 4.47, 10.435], [0.641, 0.617, 1.69], [4.539, 6.713, 4.957], [8.697, 3.606, 5.68], [5.894, 4.467, 6.111], [6.521, 1.747, 6.675], [9.588, 5.61, 4.423], [5.697, 6.341, 10.465], [7.151, 3.84, 3.685], [1.835, 4.24, 8.018], [2.063, 5.276, 3.361], [2.462, 2.504, 10.236], [4.707, 9.613, 7.678], [1.864, 8.248, 3.434], [3.833, 6.411, 7.459], [3.361, 7.68, 9.91], [4.734, 4.68, 3.075], [9.495, 0.88, 3.701], [4.806, 9.692, 1.869], [2.921, 5.124, 0.626], [7.417, 6.17, 2.773], [7.16, 8.301, 1.398], [4.401, 4.369, 8.875], [9.77, 8.347, 3.359], [9.615, 8.996, 6.072], [4.643, 2.282, 4.128], [2.729, 0.015, 2.972], [8.656, 10.479, 0.857], [1.259, 6.325, 5.738]], "Sn": [[0.633, 9.96, 3.357], [0.384, 10.352, 6.881], [9.347, 1.81, 1.676], [8.234, 7.936, 7.133], [6.392, 0.09, 8.273], [7.31, 5.0, 10.409], [0.596, 6.743, 3.748], [2.629, 1.113, 1.274], [3.237, 0.454, 8.251], [5.316, 8.287, 6.152], [10.202, 4.95, 6.339], [5.071, 8.247, 0.38], [2.85, 5.705, 9.112], [5.799, 2.903, 2.504], [6.738, 10.264, 1.697], [1.533, 8.675, 9.54], [6.256, 5.572, 4.407], [8.118, 2.792, 7.439], [1.275, 4.329, 1.741]], "Zn": [[8.231, 10.37, 5.139], [8.599, 8.362, 0.082], [3.331, 0.569, 4.788]]}}, "run_times": ["melt and quench on the learned potential PET-MAD-S 1.6 (with VASP's single points, to correct its pressure), 6 runs (98 to 103 atoms): 2,838 to 5,295 s each on 16 vCPUs (AMD EPYC, Intel Xeon).", "r²SCAN+rVV10 relaxation in VASP, 6 runs (98 to 103 atoms): 670 to 3,891 s each on 16 vCPUs (AMD EPYC, Intel Xeon).", "r²SCAN response to a field in VASP, 4 runs (98 to 101 atoms): 1,877 to 2,728 s each on 16 vCPUs (AMD EPYC).", "r²SCAN+rVV10 force constants in VASP, 4 runs (98 to 101 atoms): 1,356 to 1,524 s each on 16 vCPUs (AMD EPYC, Intel Xeon).", "r²SCAN+rVV10 elastic constants in VASP, 6 runs (98 to 103 atoms): 1,982 to 3,184 s each on 16 vCPUs (AMD EPYC, Intel Xeon).", "HSE06 levels in VASP, 4 runs (98 to 101 atoms): 350 to 528 s each on 16 vCPUs (AMD EPYC).", "r²SCAN optical spectrum in VASP, 4 runs (98 to 101 atoms): 1,221 to 2,181 s each on 16 vCPUs (AMD EPYC, Intel Xeon)."]}